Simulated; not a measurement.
{"formula": "B13C2", "space_group": "R-3m", "property": "electric field gradients and quadrupole couplings", "method": {"name": "r²SCAN", "program": "dft", "known_error": "In our tests on 74 crystals, 83 quadrupole couplings of various elements lay typically 10% from the measured ones, and within 25% four times in five, though small ones can be far off."}, "notes": ["The gradients are for atoms at rest. Vzz is the tensor's principal value of largest size. A coupling is the size of eQVzz/h, for the isotope's tabulated quadrupole moment Q (Stone, IAEA, INDC(NDS)-0833, 2021). A site's number counts its element's sites in the structure's order."], "caution": "Some of these results are doubtful; see the notes after them.", "values": {"sites": {"B1": {"Vzz_1e21_V_per_m2": -5.6, "asymmetry": 0.0, "Vzz_axis": "along c (towards a neighbouring C)", "isotope": "11B", "quadrupole_coupling_size_MHz": 5.49, "highest_NQR_line_MHz": 2.75}, "B2": {"Vzz_1e21_V_per_m2": -0.62, "asymmetry": 0.03, "Vzz_axis": "at 14° to its shortest bond (to B)", "isotope": "11B", "quadrupole_coupling_size_MHz": 0.613, "highest_NQR_line_MHz": 0.306}, "B3": {"Vzz_1e21_V_per_m2": -0.59, "asymmetry": 0.88, "Vzz_axis": "at right angles to c (towards a neighbouring C)", "isotope": "11B", "quadrupole_coupling_size_MHz": 0.575, "highest_NQR_line_MHz": 0.322}, "C": {"Vzz_1e21_V_per_m2": -1.16, "asymmetry": 0.0}}}, "structure": {"cell": {"a": 5.646, "c": 12.092}, "sites": [["B", "3a", 0, 0, 0], ["B", "18h", 0.1054, 0.8946, 0.3869], ["B", "18h", 0.1616, 0.8384, 0.1418], ["C", "6c", 0, 0, 0.1189]], "relaxed_in": "r²SCAN", "starting_structure": "a calculated one from the Materials Project"}, "ground_state": {"method": "r²SCAN", "program": "dft", "energy_above_hull_meV_per_atom": 0, "magnetic_order": "none"}, "notes_on_the_results": {"notes": ["By Löwdin's projections, B1's p orbital along the axis of Vzz holds 0.88 electrons, and the two across it 0.39 each on average; B2's p orbital along the axis of Vzz holds 0.86 electrons, and the two across it 0.74 each on average; B3's p orbital along the axis of Vzz holds 0.79 electrons, and the two across it 0.74 each on average. These counts move charge from anions to cations, so they compare only between sites with like neighbours, and to about 0.03 electron. They can explain a change of tens of percent in a gradient, but no smaller one.", "At C, a coarser mesh of k-points may change the gradient by up to a quarter, or by 0.04 × 10²¹ V/m² where it is small.", "Where the asymmetry is near 1, Vzz's sign and axis say little."]}, "run_times": {"this_property": ["r²SCAN single point with electric field gradients (15 atoms, 12×12×12 k-mesh): 6 s on 16 vCPUs (AMD EPYC).", "r²SCAN single point with electric field gradients (15 atoms, 784 k-points): 6 s on 4 vCPUs (AMD EPYC).", "r²SCAN single point (15 atoms, 784 k-points): 8 s on 4 vCPUs (AMD EPYC).", "Together these used 2.5 vCPU-minutes."]}}